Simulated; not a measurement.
{"formula": "CoSiO3", "space_group": "Pbca", "property": "a calculation that gave no result", "of": {"calculation": "magnetocrystalline anisotropy", "settings": {"functional": "r2SCAN", "self-consistent": false}}, "method": {"name": "magnetocrystalline anisotropy, for the crystal as relaxed in r²SCAN+U (U = 2.3 eV on Co)", "program": "dft"}, "notes": ["The remaining notes are on the crystal's structure and ground state.", "The measured crystal that matches it was made under high pressure, and may be only metastable at normal pressure.", "In our tests on oxides, the gap in r²SCAN with a U missed measured ones by 0.5 eV on average, and was about as often too wide as too narrow.", "r²SCAN+U can choose the wrong magnetic order, or give one to a crystal that really has none."], "structure": {"cell": {"a": 5.207, "b": 18.344, "c": 8.915}, "sites": [["Co", "8c", 0.13, 0.1238, 0.1546], ["Co", "8c", 0.1393, 0.1233, 0.5122], ["Si", "8c", 0.0513, 0.728, 0.6596], ["Si", "8c", 0.2063, 0.0273, 0.8357], ["O", "8c", 0.0368, 0.684, 0.1619], ["O", "8c", 0.0555, 0.6909, 0.4971], ["O", "8c", 0.0955, 0.5525, 0.6981], ["O", "8c", 0.1758, 0.1965, 0.7304], ["O", "8c", 0.1902, 0.5679, 0.9827], ["O", "8c", 0.2071, 0.5613, 0.3401]], "relaxed_in": "r²SCAN+U (U = 2.3 eV on Co)", "starting_structure": "a measured one from the Crystallography Open Database"}, "ground_state": {"method": "r²SCAN+U", "program": "dft", "energy_above_hull_meV_per_atom": 6, "magnetic_order": "antiferromagnetic"}, "notes_on_the_results": {"notes": ["The anisotropy is not settled, since the spins' response to spin–orbit coupling comes out unstable. An unstable response may be the method's fault, or the calculated collinear order may be no minimum."]}, "run_times": {"this_calculation": ["r²SCAN single point with force-theorem magnetic anisotropy, stopped by an error, 3 runs (80 atoms, 18 k-points, spin-polarised): 15 to 35 min each on 16 vCPUs (AMD EPYC), summing to 69 min."]}}